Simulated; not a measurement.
{"formula": "InAsS3", "space_group": "Pnma", "property": "point defect", "of": {"defect": "Fe on As's site"}, "method": {"name": "r²SCAN+rVV10 supercell at one k-point, searched from several starting structures in PBEsol, corrected for its size, and set against HSE06's band edges", "program": "VASP 6.6.1, with our DFT code for the band edges and the permittivity, and pydefect 0.10.1 for the correction", "known_error": "Twenty-nine levels of Ti to Cu, nearly all in tetrahedral semiconductors, were 0.2 eV from measured ones on average, but both in gaps of over 3.5 eV were 0.8 too high; formation energies were 0.5 eV off for Schottky and Frenkel pairs, nearly all in halides, and a like calculation of neutral oxygen vacancies was 0.8 eV off."}, "notes": ["Charges from +3 to −3 were calculated, in a supercell of 60 atoms whose images lie 9.5 Å apart. There, at one mean-value k-point, away from Γ, VASP relaxed 40 defect structures with PBEsol, and then, with r²SCAN+rVV10, the best at each charge that the defect held. A relaxation stops, often at its first step in the second functional, once it is predicted to gain under 4 meV more in the first or 8 meV in the second, and that gain is counted. One that runs out of steps may have up to 50 meV left. The size correction (after Kumagai and Oba) uses a static permittivity of 12 to 30 by axis.", "The remaining notes are on the crystal's structure and ground state.", "The gap in r²SCAN+rVV10 is typically 20 to 30% too narrow, by our tests."], "caution": "Some of these results are doubtful; see the notes after them.", "structure": {"cell": {"a": 9.501, "b": 3.68, "c": 13.216}, "sites": [["In", "4c", 0.1467, 0.25, 0.0414], ["As", "4c", 0.0479, 0.25, 0.634], ["S", "4c", 0.0011, 0.25, 0.8794], ["S", "4c", 0.1583, 0.25, 0.4807], ["S", "4c", 0.3162, 0.25, 0.2001]], "relaxed_in": "r²SCAN+rVV10", "starting_structure": "a guess, made by putting other elements into another crystal's structure, and relaxing or resizing it with learned potentials"}, "values": {"host_band_gap_eV": 1.66, "stable_charges": [2, 1, 0, -1], "transition_levels": [{"charges": "+2/+1", "above_valence_band_eV": 0.29, "below_conduction_band_eV": 1.37}, {"charges": "+1/0", "above_valence_band_eV": 0.63, "below_conduction_band_eV": 1.03}, {"charges": "0/-1", "above_valence_band_eV": 1.2, "below_conduction_band_eV": 0.46}], "formation_energy_with_fermi_level_at_valence_band_top_eV": {"+3": 0.31, "+2": 0.26, "+1": 0.55, "0": 1.18, "-1": 2.38}, "formation_energy_with_fermi_level_in_mid_gap_eV": 1.18, "growth_for_these_energies": {"favours_the_defect": "most", "chemical_potentials_from_elements_at_0_K_eV": {"Fe": -1.29, "As": -0.12}, "in_equilibrium_with": ["the phases into which the crystal would decompose, in its place", "solid As₂S₃ from the Materials Project", "solid As₄S₄ from the Materials Project", "solid FeS₂ from the Materials Project"]}, "unpaired_electrons": {"+2": 3, "+1": 4, "0": 5, "-1": 4}, "capture_of_a_carrier": {"charge_before": 1, "captures": "electron", "zero_phonon_line_eV": 1.03, "relaxation_energy_eV": 0.56, "mean_phonon_energy_meV": 32, "huang_rhys_factor": null, "classical_barrier_to_nonradiative_capture_eV": 0.1, "emission_peak_if_radiative_eV": 0.47, "emission_width_at_300_K_eV": 0.42}}, "ground_state": {"method": "r²SCAN+rVV10", "program": "our DFT code", "energy_above_hull_meV_per_atom": 43, "magnetic_order": "none"}, "notes_on_the_results": {"notes": ["Aligned by the mean electrostatic potential, HSE06's valence-band top lies 0.32 eV below r²SCAN+rVV10's, and its conduction-band bottom 0.24 eV above r²SCAN+rVV10's, whose gap is 1.10 eV with the supercell's settings. Unless it is said below, a deep level stays put while those edges move, so its depth changes by that edge's shift.", "At a charge of −1, with four unpaired electrons and 92% of the atoms' spin on one Fe, it has 5 S at 2.30 to 2.72 Å, where As had 3 S at 2.28 to 2.41 Å, and lies 0.4 Å off the site. At a charge of 0, with five unpaired electrons and 83% of the atoms' spin on one Fe, it has 5 S at 2.22 to 2.61 Å, where As had 3 S at 2.28 to 2.41 Å, and lies 0.6 Å off the site. At a charge of +1, with four unpaired electrons and 85% of the atoms' spin on one Fe, it has 5 S at 2.25 to 2.36 Å, where As had 3 S at 2.28 to 2.41 Å, and lies 0.7 Å off the site, and one As atom has moved 0.8 Å away from the defect's site. At a charge of +2, with three unpaired electrons and 86% of the atoms' spin on one Fe, it has 5 S at 2.18 to 2.28 Å, where As had 3 S at 2.28 to 2.41 Å, and lies 0.8 Å off the site, and one As atom has moved 0.9 Å away from the defect's site.", "These energies put the crystal 43 meV per atom above its competing phases of other formulas, so it is taken as level with them, which narrows the chemical potentials' range or fixes them.", "At a charge of +1 the defect can capture an electron from the conduction-band bottom, which frees 1.03 eV. The atoms then move, by 12.1 amu^½ Å in mass-weighted distance, and give 0.56 eV to phonons, so the emission peaks at 0.47 eV. Of that relaxation, 0.12 eV is the correction for the cell's size, mostly for the ions' polarisation beyond it. The motion and its forces are only those within the cell. By the forces that set off that motion, the phonons' mean energy is 32 meV, and so the Huang–Rhys factor is 18. That makes the band 0.31 eV wide at half its height in the cold, and 0.42 eV at 300 K. The two states' parabolas cross 0.10 eV up, which is the classical barrier to capture without light. Any error in HSE06's gap passes into these energies. Stiff modes rule the phonons' mean energy, and far softer ones the atoms' motion, so that Huang–Rhys factor can't be trusted. This isn't the light of a transition within Fe's own d or f shells, which wasn't calculated. In our tests in GaN, this method's emission peaks were 0.15 to 0.9 eV too low.", "Where Fe has a partly filled d or f shell, its levels are less sure, since r²SCAN misplaces such a shell. That near the valence-band top, and at so high a charge, (+2/+1) may not lie in the gap at all, given the error of the correction for the cell's size.", "At a charge of +3, where it isn't stable, the last carriers may be the band's own, which only so small a cell holds near the defect. The level (+2/+1) lies inside r²SCAN's own valence band, and would leave the gap if it moved with that edge to HSE06's. Only the nearest neighbours are listed, so longer bonds may be left out.", "The remaining notes are on the crystal's structure and ground state.", "An estimate puts this formula's other structure higher. It rests on a stored DFT result in our DFT code's r²SCAN, shifted by a fit to the scale of our DFT code's r²SCAN+rVV10. Only the shift depends on a structure that a learned potential relaxed."]}, "run_times": {"this_property": ["Our DFT code, r²SCAN single point, 2 runs (20 atoms): 17 s (20 k-points) and 25 s (84 k-points) on 4 vCPUs (AMD EPYC).", "Our DFT code, r²SCAN single point with band energies (20 atoms, 20 k-points, bands at 68 k-points): 10 s on 16 vCPUs (AMD EPYC).", "Our DFT code, r²SCAN single point with band energies, 3 runs (20 atoms, 20 k-points): from 14 s (bands at 7 k-points) to 28 s (bands at 18 k-points) on 4 vCPUs (AMD EPYC), summing to 58 s.", "Our DFT code, HSE06 single point with band energies (20 atoms, 32 k-points, bands at 3 k-points): 3.2 min on 32 vCPUs (Intel Xeon).", "Our DFT code, r²SCAN single point with band energies (20 atoms, 48 k-points, bands at 4 k-points): 23 s on 4 vCPUs (Intel Xeon).", "Our DFT code, r²SCAN DFPT Γ-point phonons, permittivity and Born charges with their ground state (20 atoms, 60 k-points, further k-points of its own for the field's response): 4.6 min on 16 vCPUs (Intel Xeon).", "pydefect, finite-size charge corrections, 43 runs: 2 to 4 s each on 4 vCPUs, summing to 1.8 min.", "Its runs, timed or not, include those on the perfect crystal, and any on an element, but not those behind its hull of competing phases."]}}